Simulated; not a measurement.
{"formula": "Ra2IBrF2", "space_group": "P4mm", "property": "refractive index and optical absorption", "method": {"name": "r²SCAN with spin–orbit coupling, by independent particles, with the shift that would give HSE06's gap without the coupling, and without excitons, local fields or phonons", "program": "dft", "known_error": "In our tests it missed 15 measured gaps of compounds of Tl, Pb or Bi by 0.4 eV on average, mostly too low, and eight refractive indices were 4% too high."}, "notes": ["Each transition is smeared by 0.1 eV, which limits how well an onset is placed.", "The onsets rest on HSE06's gap, which is too narrow in such halides, and leave out excitons, which lower a real edge and so take back part of that error. In our tests on five, that gap lay from 1.5 eV under the measured edge of absorption to 0.3 above it.", "The remaining notes are on the crystal's structure and ground state.", "Nearly all the compounds of Ra from which the hull is built are copies of like elements' compounds, so a missing competing phase is likelier than usual.", "The gap of a halide in r²SCAN+rVV10 is typically 25 to 35% too narrow, by our tests.", "With spin–orbit coupling a gap in r²SCAN+rVV10 is usually too narrow, so it needn't be nearer the real one than the gap without."], "structure": {"cell": {"a": 4.715, "c": 7.822}, "sites": [["Ra", "1a", 0, 0, 0], ["Ra", "1b", 0.5, 0.5, 0.3593], ["I", "1a", 0, 0, 0.5402], ["Br", "1b", 0.5, 0.5, 0.852], ["F", "2c", 0.5, 0, 0.183]], "relaxed_in": "r²SCAN+rVV10", "starting_structure": "a guess, made by putting other elements into another crystal's structure, with its cell estimated from like compounds, by learned potentials and a fit to DFT's volumes"}, "values": {"refractive_index_at_long_wavelengths": 1.83, "electronic_permittivity": 3.34, "refractive_index_at_589_nm": 1.86, "refractive_index_at_589_nm_by_polarisation": {"across c": 1.86, "along c": 1.85}, "birefringence_at_long_wavelengths": 0.012, "birefringence_at_589_nm": 0.013, "abbe_number": 37, "onset_of_direct_absorption_at_1_per_μm_eV": 5.51, "onset_above_band_gap_eV": 0.21, "onset_of_direct_absorption_at_10_per_μm_eV": 6.4, "direct_absorption_at_589_nm_per_μm": 0, "efficiency_of_an_ideal_solar_cell_0.5_μm_thick_by_direct_absorption_percent": 0.0}, "ground_state": {"method": "r²SCAN+rVV10", "program": "dft", "energy_above_hull_meV_per_atom": 11, "magnetic_order": "none"}, "notes_on_the_results": {"notes": ["Every transition is moved up by 0.55 eV, which without the coupling would make the least direct gap 5.63 eV, as in HSE06. The coupling narrows r²SCAN's least direct gap by 0.33 eV, to 4.75 eV, which the shift makes 5.30 eV. It narrows r²SCAN's band gap by 0.33 eV, and the same change turns the 5.63 eV in HSE06 into 5.30 eV.", "Some polarisation reaches 1 per μm at 5.47 eV, and at 5.65 eV all of them do, a spread of 0.18 eV. By axis, it is first reached at 5.47 eV across c and 5.65 eV along c.", "Up to 12 eV, the mean ε₂, smoothed by 0.1 eV, has a peak of 6.7 at 7.7 eV.", "Without the coupling, by the same functional and shift, absorption would reach 1 per μm at 5.79 eV, which is 0.16 eV above its band gap of 5.63 eV; the spread between polarisations would be 0.19 eV; the index at 589 nm would be 1.86; the Abbe number would be 38.0; a film's efficiency would be 0.0%."]}, "run_times": {"this_property": ["r²SCAN single point, 2 runs (6 atoms): 10 s (75 k-points) and 16 s (216 k-points) on 4 vCPUs (Intel Xeon).", "r²SCAN single point with band energies, 2 runs (6 atoms, 75 k-points): 10 s (bands at 3 k-points) and 27 s (bands at 58 k-points) on 4 vCPUs (Intel Xeon).", "HSE06 single point (6 atoms, 32 k-points): 15 s on 16 vCPUs (Intel Xeon).", "r²SCAN+SOC single point with band energies (6 atoms, 75 k-points, with a search for the band edges over many further k-points): 67 s on 16 vCPUs (Intel Xeon).", "r²SCAN+SOC single point with independent-particle optics (6 atoms, 108 k-points, 13,500-point k-mesh for the optics, 84 empty bands): 29 min on 32 vCPUs (Intel Xeon).", "r²SCAN single point with independent-particle optics (6 atoms, 108 k-points, 13,500-point k-mesh for the optics, 42 empty bands): 8.5 min on 16 vCPUs (Intel Xeon).", "r²SCAN single point with independent-particle optics (6 atoms, 100 k-points, 42 empty bands, k·p interpolation between the k-points): 3.2 min on 4 vCPUs (Intel Xeon).", "Together these used 18 vCPU-hours."]}}